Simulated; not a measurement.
{"material": "amorphous Ge₁₇Si₁₄Sb₅Te₆₄", "family": "selector and phase-change alloys", "design": {"base": "Te", "second": "Sb", "second_percent": 5, "third": "Ge", "third_percent": 17, "fourth": "Si", "fourth_percent": 14}, "nominal_atomic_percent": {"Ge": 17.0, "Sb": 5.0, "Si": 14.0, "Te": 64.0}, "method": "One cell of this glass, which learned potentials quenched from the melt and DFT then relaxed. One cell's values scatter about the glass's. The melts were cooled under a load, which was chosen to bring six trial glasses near their measured densities. So fast a quench leaves more disorder than a real glass has, and the composition may really crystallise or unmix. VASP then calculated the cells in r²SCAN+rVV10 at one k-point, without spin. A cell counts as relaxed if no force is over 0.15 eV/Å. A learned potential proposes how the ions follow a strain or a field, and directions in which it slides are pinned. That can leave one cell's modulus a fifth too high. The moduli are Voigt's averages, an upper bound. Neighbours are counted within 0.4 Å of the sum of their covalent radii but not across four-membered rings, and their means are over the atoms. The mean bond length averages each kind of bond's median. The formation energy is from the elements' crystals and molecules, whose runs had their own cutoff and k-meshes, with no correction. The electrons' responses are plain r²SCAN's. The spectrum is of independent electrons on a finer mesh, with the empty bands raised by HSE06's shift. Tauc's line is fitted where α is 100,000 to 400,000 per cm. The index is at 1550 nm, from that spectrum alone. The index leaves out the defects' absorption, below the Tauc gap or under 0.25 eV in r²SCAN. A nearly gapless cell's index can be a fifth from the others'.", "check_against_measurements": {"summary": "Against measurements on chalcogenide films and glasses, this method's mean error, and its root-mean-square error in a change, were: density 3% low and 4% (32 cases, and 1 with no value); Young's modulus 14% low and 20% (32 cases); index 7% high and 11% (18 cases); dielectric constant κ 4% high and 24% (8 cases, and 2 with no value); Tauc gap 22% low and 29% (27 cases). Over amorphous materials of all sorts, they were 1% high and 2% for 50 bond lengths, and 1% high and 13% for 53 coordination numbers. Between like materials the Tauc gap did no better than predicting no change. There were too few cases to judge dielectric constant κ. No formation energy or thermal conductivity was compared.", "properties": {"density": {"bar": "met", "least_change_taken_as_resolved": "10%"}, "Young's modulus": {"bar": "missed, with an error in a change of 20%, against a bar of 13% and 44% for predicting no change", "least_change_taken_as_resolved": "22%"}, "refractive index": {"bar": "missed, with an error in a change of 11%, against a bar of 3.5% and 22% for predicting no change", "least_change_taken_as_resolved": "13%"}, "mean bond length": {"bar": "missed, with an error in a change of 2.7% among films, against a bar of 2% and 22% for predicting no change", "least_change_taken_as_resolved": "4%"}, "mean coordination number": {"bar": "missed, with an error in a change of 13% (15% among films), against a bar of 10% and 69% for predicting no change", "least_change_taken_as_resolved": "17%"}}, "failed": {"Tauc gap, between like materials": "an error in a change of 29%, against a bar of 9% and 24% for predicting no change"}}, "atoms_in_the_cell": {"Ge": 17, "Sb": 4, "Si": 14, "Te": 63}, "density_g_per_cm3": 5.018, "youngs_modulus_gpa": 20.298, "mean_coordination": 2.714, "mean_bond_length_angstrom": 2.653, "formation_energy_ev_per_atom": 0.025, "bulk_modulus_gpa": 16.342, "shear_modulus_gpa": 7.849, "failures": [], "structure_from_the_learned_potential": {"cubic_cell_side_angstrom": 14.938, "positions_angstrom": {"Ge": [[0.752, 2.981, 12.101], [7.109, 6.041, 12.806], [1.205, 0.515, 7.739], [13.91, 8.8, 10.702], [5.089, 14.11, 6.658], [4.818, 14.902, 2.926], [14.744, 6.155, 13.939], [0.6, 0.179, 5.379], [10.189, 4.176, 1.828], [5.806, 9.187, 12.801], [7.455, 12.331, 3.675], [10.732, 7.474, 1.134], [6.663, 6.682, 10.433], [3.958, 4.03, 13.671], [4.674, 11.293, 13.242], [13.831, 6.347, 7.77], [3.247, 13.686, 10.439]], "Sb": [[8.399, 5.477, 7.244], [7.326, 1.997, 14.497], [4.632, 7.943, 2.876], [1.875, 6.495, 10.335]], "Si": [[13.644, 12.531, 12.905], [9.063, 7.466, 12.556], [12.569, 1.397, 7.424], [10.967, 0.997, 0.977], [6.853, 12.908, 9.91], [3.624, 2.555, 5.567], [12.589, 13.322, 14.879], [10.569, 11.121, 5.518], [8.128, 8.505, 4.619], [8.676, 11.456, 6.996], [10.972, 1.316, 10.574], [1.613, 7.413, 5.012], [13.935, 9.686, 7.119], [11.096, 3.219, 7.513]], "Te": [[11.431, 14.547, 8.775], [1.575, 2.228, 4.13], [0.648, 11.631, 14.272], [1.869, 6.149, 2.808], [7.092, 9.495, 6.704], [3.483, 1.757, 7.972], [12.331, 11.148, 11.351], [8.164, 5.769, 1.095], [1.296, 3.932, 14.652], [11.248, 6.627, 13.443], [3.124, 3.961, 11.048], [5.168, 8.786, 10.331], [12.983, 0.662, 5.039], [12.175, 8.423, 8.398], [10.088, 13.791, 14.857], [12.318, 9.203, 14.761], [9.167, 7.383, 10.055], [14.393, 8.709, 4.814], [5.875, 5.171, 8.496], [13.46, 0.469, 1.109], [7.258, 0.448, 9.528], [7.133, 9.481, 2.524], [9.911, 1.853, 3.107], [2.488, 11.428, 11.811], [3.078, 1.308, 1.493], [4.879, 12.07, 8.619], [8.816, 2.764, 6.549], [1.654, 0.412, 12.579], [6.946, 14.178, 1.662], [10.164, 12.524, 3.455], [2.885, 9.537, 1.249], [10.399, 2.957, 14.393], [4.414, 1.236, 13.885], [14.83, 7.583, 1.318], [14.576, 2.373, 8.611], [1.278, 12.807, 4.351], [0.878, 9.593, 8.787], [7.033, 3.571, 12.171], [1.194, 13.089, 8.715], [14.108, 5.586, 10.331], [10.75, 3.747, 9.965], [5.134, 7.036, 14.172], [12.039, 5.104, 6.218], [7.664, 6.035, 4.575], [8.984, 0.268, 11.731], [6.312, 13.117, 12.406], [8.944, 11.534, 9.524], [6.231, 3.777, 1.439], [3.676, 8.848, 5.407], [4.522, 11.746, 0.833], [1.528, 5.61, 6.772], [12.835, 11.899, 6.458], [14.268, 14.423, 11.259], [4.095, 12.667, 4.322], [13.393, 11.441, 1.456], [1.52, 7.853, 12.756], [5.796, 1.612, 4.701], [12.602, 1.39, 12.519], [8.321, 9.723, 13.37], [12.34, 5.621, 2.214], [4.088, 4.984, 5.464], [10.644, 8.705, 4.721], [7.786, 13.725, 6.179]]}}, "structure_relaxed_by_dft": {"cubic_cell_side_angstrom": 14.978, "positions_angstrom": {"Ge": [[0.746, 3.097, 12.221], [7.129, 6.016, 12.818], [1.273, 0.528, 7.745], [13.942, 8.805, 10.717], [5.048, 14.191, 6.697], [4.772, 14.902, 2.891], [14.77, 6.094, 14.051], [0.619, 0.18, 5.392], [10.284, 4.157, 1.884], [5.746, 9.149, 12.861], [7.423, 12.359, 3.756], [10.788, 7.36, 1.113], [6.718, 6.716, 10.439], [4.121, 3.915, 13.669], [4.688, 11.316, 13.292], [13.889, 6.358, 7.803], [3.304, 13.765, 10.468]], "Sb": [[8.449, 5.515, 7.263], [7.339, 1.949, 14.533], [4.685, 7.956, 2.771], [1.834, 6.531, 10.361]], "Si": [[13.69, 12.549, 12.933], [9.088, 7.452, 12.599], [12.638, 1.448, 7.467], [10.927, 0.947, 0.945], [6.919, 12.952, 9.977], [3.682, 2.595, 5.538], [12.608, 13.323, 14.896], [10.57, 11.179, 5.57], [8.135, 8.566, 4.666], [8.698, 11.533, 7.061], [10.944, 1.333, 10.568], [1.641, 7.424, 5.018], [13.985, 9.779, 7.13], [11.137, 3.25, 7.483]], "Te": [[11.452, 14.622, 8.761], [1.586, 2.252, 4.177], [0.662, 11.72, 14.346], [1.878, 6.111, 2.827], [7.143, 9.557, 6.782], [3.542, 1.806, 7.968], [12.369, 11.152, 11.398], [8.225, 5.733, 1.105], [1.416, 3.952, 14.749], [11.325, 6.682, 13.429], [3.098, 4.019, 11.054], [5.109, 8.747, 10.369], [13.057, 0.71, 5.081], [12.224, 8.482, 8.371], [10.105, 13.728, 14.899], [12.266, 9.242, 14.837], [9.217, 7.482, 10.098], [14.505, 8.825, 4.827], [5.944, 5.142, 8.544], [13.414, 0.434, 1.104], [7.258, 0.47, 9.615], [7.177, 9.499, 2.521], [9.866, 1.76, 3.076], [2.51, 11.491, 11.856], [3.088, 1.383, 1.458], [4.91, 12.154, 8.691], [8.876, 2.83, 6.441], [1.608, 0.499, 12.6], [6.976, 14.18, 1.715], [10.151, 12.606, 3.531], [2.866, 9.581, 1.272], [10.397, 2.979, 14.441], [4.467, 1.033, 13.985], [14.897, 7.59, 1.373], [14.674, 2.389, 8.644], [1.2, 12.86, 4.262], [0.868, 9.701, 8.816], [6.915, 3.53, 12.197], [1.266, 13.142, 8.733], [14.078, 5.596, 10.366], [10.66, 3.765, 9.92], [5.11, 6.978, 14.196], [12.102, 5.149, 6.216], [7.639, 6.104, 4.629], [8.992, 0.321, 11.799], [6.518, 12.993, 12.504], [9.027, 11.615, 9.573], [6.239, 3.758, 1.398], [3.754, 8.791, 5.36], [4.513, 11.8, 0.855], [1.495, 5.636, 6.798], [12.866, 11.976, 6.388], [14.302, 14.469, 11.279], [3.982, 12.727, 4.327], [13.427, 11.461, 1.447], [1.423, 7.858, 12.787], [5.814, 1.561, 4.666], [12.609, 1.412, 12.488], [8.274, 9.68, 13.44], [12.524, 5.596, 2.158], [4.087, 5.03, 5.404], [10.654, 8.768, 4.768], [7.791, 13.82, 6.279]]}}, "run_times": ["melt and quench on a learned NEP in LAMMPS, and an anneal on PET-MAD-S 1.6, 6 runs (98 to 102 atoms): 632 to 707 s each on 4 vCPUs (Intel Xeon).", "r²SCAN+rVV10 relaxation in VASP, 6 runs (98 to 102 atoms): 460 to 1,828 s each on 16 vCPUs (AMD EPYC, Intel Xeon).", "r²SCAN response to a field in VASP, with no result: 81 s on 16 vCPUs (Intel Xeon).", "r²SCAN+rVV10 elastic constants in VASP, 6 runs (98 to 102 atoms): 1,079 to 1,753 s each on 16 vCPUs (AMD EPYC, Intel Xeon).", "HSE06 levels in VASP, 4 runs (98 to 102 atoms): 201 to 424 s each on 16 vCPUs (AMD EPYC, Intel Xeon).", "r²SCAN optical spectrum in VASP, 4 runs (98 to 102 atoms): 471 to 781 s each on 16 vCPUs (AMD EPYC, Intel Xeon).", "r²SCAN response to a field in VASP, 3 runs (98 to 102 atoms): 2,930 to 3,019 s each on 16 vCPUs (AMD EPYC).", "r²SCAN+rVV10 force constants in VASP, 3 runs (98 to 102 atoms): 576 to 767 s each on 16 vCPUs (AMD EPYC)."]}